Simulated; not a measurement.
{"formula": "Ni2Ir", "space_group": "C2/m", "property": "orbital make-up of the electronic states", "method": {"name": "r²SCAN, with Löwdin's projections of the states", "program": "our DFT code", "known_error": "In our tests on 61 crystals, our DFT code and VASP agreed within 0.05 eV on a centre and 1 point on a share nine times in ten, but another choice of orbitals often changes a share by 10 to 60% of itself, and typically moves a centre by 0.1 eV, or by 0.3 for an early metal's d and 0.7 for a metal's p."}, "notes": ["Our DFT code projects the states on free atoms' orbitals, made orthogonal by Löwdin's method, and our own script averages over energy, so counts and shares are approximate.", "A shell's centre is the mean energy of the middle 80% of its filled states, over all its element's atoms, and its marks are the means around their 10% and 90% points. Its count includes its share of the bonds, so a formally empty shell has one too.", "Energies are from the Fermi level, and states are counted down to −12 eV. A shell may have gaps between its marks, so its centre is a mean and needn't be a level. Weight in a distant band can pull a mark far out, and the centre too.", "Densities of states are of both spins, and are converged to about 5%, except beside narrow peaks and in dips. Those at the Fermi level are averaged over about 0.1 eV, so beside a steep edge they take in its tail.", "The rest of the states lies in shells that aren't named, such as most elements' outer s, or in no orbital, as between the atoms. Most metals' empty p shells aren't projected on, so their neighbours' counts and shares take in part of that weight.", "These states are calculated without spin–orbit coupling, which would split Ir 5d.", "The remaining notes are on the crystal's structure and ground state.", "r²SCAN can give a metal moments that are too large, or that the real one lacks, and can choose the wrong order."], "structure": {"cell": {"a": 12.572, "b": 2.617, "c": 4.401, "beta": 96.4}, "sites": [["Ni", "4i", 0.0852, 0, 0.3618], ["Ni", "4i", 0.251, 0, 0.7466], ["Ir", "4i", 0.4128, 0, 0.144]], "relaxed_in": "r²SCAN", "starting_structure": "a calculated one from the Alexandria database"}, "values": {"filled_shells": {"Ni 3d": {"electrons_per_atom": 8.7, "centre_eV": -2.26, "lower_mark_eV": -4.4, "upper_mark_eV": -0.6}, "Ir 5d": {"electrons_per_atom": 8.0, "centre_eV": -3.69, "lower_mark_eV": -6.1, "upper_mark_eV": -0.7}}, "states_at_the_fermi_level_per_eV_per_atom": 1.16, "mean_states_per_eV_per_atom_in_ranges_from_the_fermi_level": {"−1.5 to 0 eV": 1.59, "−0.3 to 0 eV": 1.26, "0 to 0.3 eV": 1.11, "0 to 1.5 eV": 0.79}, "shares_at_the_fermi_level_percent": {"Ni 3d": 63, "Ir 5d": 31, "the rest": 6}, "states_at_the_fermi_level_per_eV_per_atom_of_its_element": {"Ni 3d": 1.09, "Ir 5d": 1.09}}, "ground_state": {"method": "r²SCAN", "program": "our DFT code", "energy_above_hull_meV_per_atom": 59, "magnetic_order": "ferromagnetic"}, "notes_on_the_results": {"notes": ["Within 1.5 eV of the Fermi level the density of states, per eV and atom and averaged over about 0.1 eV, is highest (2.21) at the lower end of that range. Within 1.5 eV of the Fermi level it is lowest (0.31) at the upper end of that range.", "The remaining notes are on the crystal's structure and ground state.", "Another structure of this formula, one from Alexandria in space group Cmcm, lies 12 meV per atom below the crystal."]}, "run_times": {"this_property": ["Our DFT code, r²SCAN single point with density of states (6 atoms, 1,568 k-points, 9,375-point k-mesh for the density of states, spin-polarised): 2.0 min on 16 vCPUs (AMD EPYC)."]}}